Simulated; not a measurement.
{"formula": "CsRe3O6F10", "space_group": "P-1", "property": "electric field gradients and quadrupole couplings", "method": {"name": "r²SCAN", "program": "dft", "known_error": "In our tests on 74 crystals, 83 quadrupole couplings of various elements lay typically 10% from the measured ones, and within 25% four times in five, though small ones can be far off."}, "notes": ["The gradients are for atoms at rest. Vzz is the tensor's principal value of largest size. A coupling is the size of eQVzz/h, for the isotope's tabulated quadrupole moment Q (Stone, IAEA, INDC(NDS)-0833, 2021). A site's number counts its element's sites in the structure's order. The gradients are calculated with harder PAW data than usual, which can change the gradients at elements other than Re by about a tenth.", "Spin–orbit coupling is left out, which can move the gradients at and beside Re. In our tests it moved some heavy elements' by next to nothing, and Bi's in Bi₂Se₃ by over half.", "The remaining notes are on the crystal's structure and ground state.", "The gap of a halide in r²SCAN is typically 25 to 35% too narrow, by our tests.", "With spin–orbit coupling a gap in r²SCAN is usually too narrow, so it needn't be nearer the real one than the gap without."], "caution": "The crystal's structure or ground state is in some doubt; see the notes after the results.", "values": {"sites": {"Cs": {"Vzz_1e21_V_per_m2": -2.49, "asymmetry": 0.5, "isotope": "133Cs", "quadrupole_coupling_size_MHz": 0.207, "highest_NQR_line_MHz": 0.043}, "Re1": {"Vzz_1e21_V_per_m2": -12.5, "asymmetry": 0.39, "Vzz_axis": "at 36° to its shortest bond (to O)", "isotope": "187Re", "quadrupole_coupling_size_MHz": 588, "highest_NQR_line_MHz": 172}, "Re2": {"Vzz_1e21_V_per_m2": -36.9, "asymmetry": 0.4, "Vzz_axis": "towards a neighbouring O", "isotope": "187Re", "quadrupole_coupling_size_MHz": 1733, "highest_NQR_line_MHz": 505}, "Re3": {"Vzz_1e21_V_per_m2": -36.6, "asymmetry": 0.5, "Vzz_axis": "towards a neighbouring O", "isotope": "187Re", "quadrupole_coupling_size_MHz": 1718, "highest_NQR_line_MHz": 493}, "O1": {"Vzz_1e21_V_per_m2": 6.69, "asymmetry": 0.06, "isotope": "17O", "quadrupole_coupling_size_MHz": 4.14, "highest_NQR_line_MHz": 1.24}, "O2": {"Vzz_1e21_V_per_m2": 6.52, "asymmetry": 0.41, "isotope": "17O", "quadrupole_coupling_size_MHz": 4.03, "highest_NQR_line_MHz": 1.17}, "O3": {"Vzz_1e21_V_per_m2": 6.92, "asymmetry": 0.1, "isotope": "17O", "quadrupole_coupling_size_MHz": 4.28, "highest_NQR_line_MHz": 1.28}, "O4": {"Vzz_1e21_V_per_m2": 7.44, "asymmetry": 0.57, "isotope": "17O", "quadrupole_coupling_size_MHz": 4.6, "highest_NQR_line_MHz": 1.31}, "O5": {"Vzz_1e21_V_per_m2": 6.42, "asymmetry": 0.45, "isotope": "17O", "quadrupole_coupling_size_MHz": 3.98, "highest_NQR_line_MHz": 1.15}, "O6": {"Vzz_1e21_V_per_m2": 7.61, "asymmetry": 0.59, "isotope": "17O", "quadrupole_coupling_size_MHz": 4.71, "highest_NQR_line_MHz": 1.33}, "F1": {"Vzz_1e21_V_per_m2": 12.3, "asymmetry": 0.2}, "F2": {"Vzz_1e21_V_per_m2": 12.4, "asymmetry": 0.11}, "F3": {"Vzz_1e21_V_per_m2": 12.1, "asymmetry": 0.19}, "F4": {"Vzz_1e21_V_per_m2": 9.53, "asymmetry": 0.09}, "F5": {"Vzz_1e21_V_per_m2": 11.5, "asymmetry": 0.3}, "F6": {"Vzz_1e21_V_per_m2": 9.32, "asymmetry": 0.17}, "F7": {"Vzz_1e21_V_per_m2": 14.0, "asymmetry": 0.19}, "F8": {"Vzz_1e21_V_per_m2": 12.5, "asymmetry": 0.22}, "F9": {"Vzz_1e21_V_per_m2": 12.6, "asymmetry": 0.06}, "F10": {"Vzz_1e21_V_per_m2": 12.4, "asymmetry": 0.23}}}, "structure": {"cell": {"a": 7.232, "b": 9.897, "c": 10.389, "alpha": 114.91, "beta": 90.87, "gamma": 93.16}, "sites": [["Cs", "2i", 0.1884, 0.2106, 0.1201], ["Re", "2i", 0.2389, 0.4777, 0.6703], ["Re", "2i", 0.2605, 0.7216, 0.1175], ["Re", "2i", 0.2821, 0.8699, 0.6384], ["O", "2i", 0.2256, 0.4113, 0.4924], ["O", "2i", 0.2665, 0.8322, 0.2919], ["O", "2i", 0.2955, 0.3294, 0.697], ["O", "2i", 0.3132, 0.5544, 0.1108], ["O", "2i", 0.3549, 0.0186, 0.6111], ["O", "2i", 0.3843, 0.7276, 0.5108], ["F", "2i", 0.006, 0.6736, 0.0907], ["F", "2i", 0.0131, 0.5347, 0.3023], ["F", "2i", 0.0517, 0.8301, 0.5448], ["F", "2i", 0.1357, 0.9668, 0.8023], ["F", "2i", 0.1693, 0.6865, 0.6914], ["F", "2i", 0.1957, 0.8701, 0.0525], ["F", "2i", 0.2389, 0.6017, 0.8871], ["F", "2i", 0.4581, 0.8912, 0.7804], ["F", "2i", 0.4739, 0.5723, 0.6994], ["F", "2i", 0.5023, 0.2285, 0.9227]], "relaxed_in": "r²SCAN", "starting_structure": "a calculated one from the Materials Project"}, "ground_state": {"method": "r²SCAN", "program": "dft", "energy_above_hull_meV_per_atom": 0, "magnetic_order": "none"}, "notes_on_the_results": {"notes": ["By Löwdin's projections, Re1's d orbitals hold 4.36 electrons, and dxy + dx²−y² − (dxz + dyz)/2 − dz² is −0.16, with z along the axis of Vzz; Re2's d orbitals hold 4.36 electrons, and dxy + dx²−y² − (dxz + dyz)/2 − dz² is −0.10, with z along the axis of Vzz; Re3's d orbitals hold 4.36 electrons, and dxy + dx²−y² − (dxz + dyz)/2 − dz² is −0.09, with z along the axis of Vzz. These counts move charge from anions to cations, so they compare only between sites with like neighbours, and to about 0.03 electron. A positive imbalance makes Vzz more positive, but uneven p orbitals, which aren't counted, often outweigh it.", "The remaining notes are on the crystal's structure and ground state.", "The ground state's band edges weren't searched for again with spin–orbit coupling, so its gap with that may be too wide."]}, "run_times": {"this_property": ["r²SCAN single point with electric field gradients (40 atoms, 60 k-points, 800 eV cutoff): 2.6 min on 16 vCPUs (Intel Xeon).", "r²SCAN single point (40 atoms, 60 k-points): 55 s on 16 vCPUs (Intel Xeon).", "Together these used 56 vCPU-minutes."]}}